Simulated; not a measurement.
{"formula": "La6RuGa3", "space_group": "P2_1/c", "property": "plasma frequency and Fermi velocity", "method": {"name": "r²SCAN", "program": "The DFT code and BoltzTraP2 26.3.1", "known_error": "In our tests on 28 metals, its plasma frequencies missed the measured ones by 13% in the median and were mostly too high, most of all in the magnets Fe and FeSn, at 1.7 and 2.6 times the measured."}, "notes": ["BoltzTraP2 interpolated the bands from 2035 irreducible k-points. The sums over the Fermi surface are at 300 K, without spin–orbit coupling. The plasma frequency is Drude's, unscreened. All electrons are taken to have one mean free path λ, which isn't calculated. Correlations that make electrons heavier are left out."], "structure": {"cell": {"a": 5.539, "b": 9.056, "c": 12.635, "beta": 115.11}, "sites": [["La", "4e", 0.0312, 0.185, 0.5505], ["La", "4e", 0.2677, 0.5082, 0.7425], ["La", "4e", 0.395, 0.1521, 0.933], ["Ru", "2a", 0, 0, 0], ["Ga", "2d", 0.5, 0, 0.5], ["Ga", "4e", 0.2224, 0.6509, 0.2445]], "relaxed_in": "r²SCAN", "starting_structure": "a calculated one from the Alexandria database"}, "values": {"plasma_frequency_eV": 1.68, "rms_fermi_velocity_1e5_m_per_s": 2.08, "resistivity_times_mean_free_path_1e-16_ohm_m2": 39.8, "lowest_plasma_frequency_eV": 1.55, "highest_plasma_frequency_eV": 1.76, "resistivity_times_mean_free_path_along_best_axis_1e-16_ohm_m2": 37.7, "resistivity_times_mean_free_path_along_worst_axis_1e-16_ohm_m2": 43.1}, "ground_state": {"method": "r²SCAN", "program": "dft", "energy_above_hull_meV_per_atom": 101, "magnetic_order": "none"}, "notes_on_the_results": {"notes": ["The plasma frequency is 1.76 eV along b, 1.72 at 19° from a and 1.55 at 19° from the normal to the ab plane, with a root mean square of 1.68. On their own k-mesh, these sums have 0.71 states per eV and atom at the Fermi level.", "The resistivity times λ is 37.7 × 10⁻¹⁶ Ω m² at 21° from a, 38.9 along b and 43.1 at 20° from [101], with a harmonic mean of 39.8."]}, "run_times": {"this_property": ["r²SCAN single point with band energies, 10 runs (20 atoms, 90 k-points): from 33 s (bands at 294 k-points) to 5.0 min (bands at 1,017 k-points) on 16 vCPUs, summing to 19 min.", "BoltzTraP2, band interpolation and Boltzmann transport, 5 runs (20 atoms, 12 bands): from 2 s (48 irreducible k-points) to 17 s (2,035 irreducible k-points) on 4 vCPUs (AMD EPYC), summing to 28 s.", "Together these used 5.1 vCPU-hours."]}}